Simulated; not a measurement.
{"formula": "Ca5Zn2Sn5", "space_group": "Immm", "property": "Bader charges", "method": {"name": "r²SCAN, with Bader's analysis of the density", "program": "our DFT code", "known_error": "In our tests on over 100 crystals, our DFT code's and VASP's mean charges of an element differed by 0.01 e in the median, and by about 0.3 e at most, in perchlorates, where our DFT code's match a calculation with all the electrons."}, "notes": ["Sites are numbered by element in the order of the structure's list, and are given only where an element's atoms differ by 0.05 e or more.", "A Bader charge is not an oxidation state: in a salt it's usually smaller, and in an alloy it also counts how the atoms share the space.", "Our own script averages the atoms' charges, and gives any maximum of the density on a bond between two like atoms of a non-metal or metalloid to those atoms.", "Electrons between the atoms, as in an electride, count as an atom's unless the density has a maximum there.", "The values leave out spin–orbit coupling."], "structure": {"cell": {"a": 4.689, "b": 10.023, "c": 13.638}, "sites": [["Ca", "2a", 0, 0, 0], ["Ca", "8l", 0, 0.308, 0.143], ["Zn", "4j", 0.5, 0, 0.1532], ["Sn", "2c", 0.5, 0.5, 0], ["Sn", "4h", 0, 0.3043, 0.5], ["Sn", "4i", 0, 0, 0.2584]], "relaxed_in": "r²SCAN", "starting_structure": "a calculated one from the Alexandria database"}, "values": {"mean_charges_e": {"Ca": 1.35, "Zn": -0.25, "Sn": -1.25}, "charges_of_unlike_sites_e": {"Ca1": 1.29, "Ca2": 1.37, "Sn1": -0.72, "Sn2": -1.29, "Sn3": -1.48}, "mean_basin_volumes_Å3": {"Ca": 15.6, "Zn": 21.6, "Sn": 39.9}}, "ground_state": {"method": "r²SCAN", "program": "our DFT code", "energy_above_hull_meV_per_atom": 63, "magnetic_order": "none"}, "notes_on_the_results": {"notes": ["The remaining notes are on the crystal's structure and ground state.", "The crystal's relaxation began in space group C2/m with 12 atoms in the primitive cell, and ended within 0.03 Å of the higher symmetry of space group Immm."]}, "run_times": {"this_property": ["Our DFT code, r²SCAN single point with Bader charges (12 atoms, 288 k-points): 20 s on 16 vCPUs (AMD EPYC)."]}}